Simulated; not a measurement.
{"material": "amorphous B₄₄Al₃₃Ge₂₃ oxide", "family": "silicate glasses and oxynitrides", "design": {"base": "B", "second": "Al", "second_percent": 33, "third": "Ge", "third_percent": 23, "fourth": null, "fourth_percent": 0, "nitrogen": 0}, "nominal_atomic_percent": {"Al": 12.62, "B": 16.83, "Ge": 8.8, "O": 61.76}, "method": "One cell of this glass, which learned potentials quenched from the melt and DFT then relaxed. One cell's values scatter about the glass's. Springs kept the hot anions from pairing. So fast a quench leaves more disorder than a real glass has, and the composition may really crystallise or unmix. VASP then calculated the cells in r²SCAN+rVV10 at one k-point, without spin. A cell counts as relaxed if no force is over 0.15 eV/Å. A learned potential proposes how the ions follow a strain or a field, and directions in which it slides are pinned. That can leave one cell's modulus a fifth too high. The moduli are Voigt's averages, an upper bound. Neighbours are counted within 1.32 times the cation's usual distance to its three nearest anions, and their means are over the cations. The mean bond length averages each kind of bond's median. The formation energy is from the elements' crystals and molecules, whose runs had their own cutoff and k-meshes, with no correction. The electrons' responses are plain r²SCAN's. The spectrum is of independent electrons on a finer mesh, with the empty bands raised by HSE06's shift. Tauc's line is fitted where α is 30,000 to 200,000 per cm, and no gap is given where it ends well below the cells' lowest transitions. The index is at 633 nm, from ε∞ in a finite field, with that spectrum's dispersion.", "check_against_measurements": {"summary": "Against measurements on dense films and bulk glasses of oxides and oxynitrides, this method's mean error, and its root-mean-square error in a change, were: density 1% low and 5% (45 cases); Young's modulus 18% low and 21% (29 cases); index 1% high and 3% (34 cases); dielectric constant κ 3% low and 37% (76 cases); Tauc gap 13% low and 23% (31 cases, and 1 with no value). Over amorphous materials of all sorts, they were 1% high and 2% for 50 bond lengths, and 1% high and 13% for 53 coordination numbers. No formation energy or thermal conductivity was compared.", "properties": {"density": {"bar": "met", "least_change_taken_as_resolved": "12%"}, "Young's modulus": {"bar": "missed, with an error in a change of 21% (23% among films), against a bar of 11% and 64% for predicting no change", "least_change_taken_as_resolved": "26%"}, "refractive index": {"bar": "missed, with an error in a change of 4.1% among films, against a bar of 3.5% and 19% for predicting no change", "least_change_taken_as_resolved": "7%"}, "dielectric constant κ": {"bar": "missed, with an error in a change of 37% (45% among films), against a bar of 15% and 90% for predicting no change", "least_change_taken_as_resolved": "57%"}, "Tauc gap": {"bar": "missed, with an error in a change of 23%, against a bar of 9% and 39% for predicting no change", "least_change_taken_as_resolved": "26%"}, "mean bond length": {"bar": "missed, with an error in a change of 2.7% among films, against a bar of 2% and 22% for predicting no change", "least_change_taken_as_resolved": "4%"}, "mean coordination number": {"bar": "missed, with an error in a change of 13% (15% among films), against a bar of 10% and 69% for predicting no change", "least_change_taken_as_resolved": "17%"}}}, "atoms_in_the_cell": {"Al": 13, "B": 17, "Ge": 9, "O": 63}, "density_g_per_cm3": 2.885, "youngs_modulus_gpa": 70.931, "mean_coordination": 3.872, "mean_bond_length_angstrom": 1.646, "formation_energy_ev_per_atom": -2.514, "static_dielectric_constant": 5.66, "refractive_index": 1.585, "tauc_gap_ev": 5.841, "bulk_modulus_gpa": 43.613, "shear_modulus_gpa": 28.859, "electronic_dielectric_constant": 2.478, "hse06_gap_between_levels_at_gamma_ev": 5.699, "failures": [], "structure_from_the_learned_potential": {"cubic_cell_side_angstrom": 10.816, "positions_angstrom": {"Al": [[8.714, 10.657, 4.101], [7.798, 4.721, 10.667], [10.767, 0.746, 5.379], [7.458, 1.855, 10.545], [4.372, 0.033, 6.202], [7.504, 7.728, 10.075], [5.19, 3.566, 1.201], [6.565, 8.515, 2.342], [4.707, 4.93, 6.705], [5.819, 0.758, 2.94], [3.054, 7.638, 5.816], [4.063, 9.208, 8.48], [1.345, 7.2, 2.768]], "B": [[9.044, 3.212, 8.669], [6.52, 8.894, 7.545], [1.853, 0.509, 10.784], [8.285, 7.771, 3.55], [0.478, 9.922, 3.63], [2.574, 10.458, 2.035], [7.703, 5.175, 6.421], [5.839, 6.221, 1.058], [4.91, 9.285, 4.39], [6.657, 10.178, 0.537], [8.24, 2.013, 2.42], [3.51, 6.493, 8.563], [5.439, 2.413, 5.944], [2.116, 0.788, 4.244], [3.031, 5.583, 4.472], [2.033, 6.5, 10.767], [0.661, 8.219, 7.239]], "Ge": [[8.968, 8.324, 6.033], [2.566, 2.958, 5.281], [1.421, 10.709, 8.101], [0.821, 3.941, 7.946], [2.274, 3.174, 0.026], [0.002, 4.896, 1.186], [8.133, 2.866, 4.863], [3.748, 8.392, 0.86], [9.5, 6.172, 8.331]], "O": [[0.318, 5.858, 2.564], [3.61, 7.625, 7.722], [0.945, 5.751, 10.692], [9.067, 1.426, 5.264], [1.787, 10.335, 0.907], [0.647, 8.741, 3.051], [0.838, 3.361, 1.031], [7.325, 8.956, 0.497], [7.615, 0.936, 3.164], [8.639, 4.545, 9.029], [5.57, 5.185, 1.801], [2.756, 1.498, 0.175], [5.964, 10.203, 1.759], [2.556, 6.782, 3.98], [8.514, 3.131, 3.167], [5.243, 7.508, 1.25], [5.393, 9.677, 7.413], [8.987, 7.288, 4.621], [1.358, 10.404, 4.667], [5.405, 1.353, 6.718], [2.783, 4.313, 4.086], [3.899, 9.136, 5.368], [10.097, 7.881, 7.33], [2.325, 7.27, 1.127], [6.756, 6.212, 10.792], [6.601, 8.183, 8.688], [6.661, 0.323, 10.447], [9.611, 9.886, 5.533], [5.303, 10.637, 4.395], [3.778, 5.964, 5.609], [0.32, 5.627, 8.07], [2.951, 6.737, 9.802], [0.58, 0.84, 6.992], [9.165, 4.767, 0.855], [9.065, 7.086, 9.718], [8.342, 2.187, 9.106], [4.021, 5.321, 8.238], [4.001, 9.223, 10.204], [10.145, 3.055, 7.894], [1.094, 8.982, 8.283], [1.368, 7.813, 6.194], [8.479, 1.847, 1.136], [1.699, 3.899, 6.464], [5.285, 2.188, 2.215], [7.99, 9.166, 3.46], [7.369, 8.862, 6.485], [1.914, 3.367, 9.136], [3.189, 1.18, 5.204], [3.162, 10.562, 7.705], [6.39, 2.688, 5.0], [6.385, 5.075, 6.536], [1.058, 0.472, 9.686], [5.445, 8.302, 3.721], [3.661, 4.047, 0.484], [6.59, 3.414, 0.007], [10.329, 0.051, 3.387], [8.333, 6.267, 7.014], [7.653, 7.092, 2.593], [2.534, 0.668, 2.898], [8.539, 4.265, 5.817], [4.335, 3.341, 6.026], [3.449, 9.413, 2.25], [1.192, 1.956, 4.512]]}}, "structure_relaxed_by_dft": {"cubic_cell_side_angstrom": 10.812, "positions_angstrom": {"Al": [[8.7, 10.647, 4.115], [7.793, 4.725, 10.648], [10.756, 0.749, 5.379], [7.439, 1.858, 10.534], [4.371, 0.033, 6.205], [7.512, 7.734, 10.077], [5.193, 3.571, 1.205], [6.566, 8.521, 2.334], [4.715, 4.936, 6.7], [5.821, 0.76, 2.941], [3.053, 7.636, 5.817], [4.054, 9.219, 8.484], [1.33, 7.187, 2.774]], "B": [[9.036, 3.225, 8.661], [6.518, 8.892, 7.536], [1.857, 0.503, 10.785], [8.294, 7.759, 3.53], [0.464, 9.91, 3.632], [2.582, 10.449, 2.043], [7.708, 5.186, 6.417], [5.845, 6.22, 1.059], [4.909, 9.279, 4.382], [6.642, 10.187, 0.532], [8.239, 2.006, 2.416], [3.511, 6.498, 8.568], [5.443, 2.419, 5.937], [2.11, 0.784, 4.251], [3.032, 5.583, 4.466], [2.02, 6.48, 10.772], [0.664, 8.222, 7.23]], "Ge": [[8.951, 8.297, 6.034], [2.564, 2.961, 5.277], [1.421, 10.727, 8.096], [0.832, 3.945, 7.954], [2.278, 3.164, 0.035], [10.807, 4.866, 1.204], [8.138, 2.871, 4.862], [3.736, 8.379, 0.86], [9.511, 6.194, 8.332]], "O": [[0.305, 5.84, 2.58], [3.603, 7.636, 7.726], [0.94, 5.717, 10.698], [9.063, 1.426, 5.272], [1.792, 10.323, 0.914], [0.64, 8.731, 3.049], [0.84, 3.328, 1.049], [7.317, 8.963, 0.499], [7.61, 0.936, 3.18], [8.63, 4.568, 9.006], [5.582, 5.185, 1.805], [2.771, 1.488, 0.178], [5.956, 10.209, 1.76], [2.557, 6.785, 3.972], [8.526, 3.124, 3.162], [5.243, 7.509, 1.245], [5.386, 9.677, 7.412], [8.994, 7.276, 4.605], [1.344, 10.397, 4.673], [5.415, 1.35, 6.702], [2.788, 4.313, 4.075], [3.897, 9.131, 5.363], [10.095, 7.883, 7.335], [2.317, 7.248, 1.14], [6.764, 6.218, 10.787], [6.619, 8.189, 8.685], [6.632, 0.332, 10.433], [9.596, 9.871, 5.535], [5.296, 10.636, 4.386], [3.773, 5.964, 5.612], [0.336, 5.637, 8.073], [2.937, 6.732, 9.806], [0.591, 0.868, 6.983], [9.158, 4.728, 0.843], [9.077, 7.098, 9.731], [8.318, 2.204, 9.094], [4.038, 5.331, 8.238], [4.001, 9.227, 10.208], [10.151, 3.058, 7.905], [1.097, 8.999, 8.267], [1.368, 7.802, 6.187], [8.456, 1.824, 1.13], [1.712, 3.905, 6.471], [5.299, 2.192, 2.214], [7.983, 9.159, 3.453], [7.346, 8.851, 6.457], [1.932, 3.359, 9.136], [3.18, 1.174, 5.218], [3.163, 10.573, 7.706], [6.392, 2.7, 4.988], [6.388, 5.09, 6.529], [1.053, 0.471, 9.69], [5.456, 8.294, 3.719], [3.661, 4.053, 0.493], [6.583, 3.423, 0.004], [10.312, 0.048, 3.395], [8.346, 6.289, 6.995], [7.657, 7.091, 2.562], [2.532, 0.662, 2.907], [8.548, 4.266, 5.826], [4.337, 3.346, 6.023], [3.456, 9.401, 2.256], [1.185, 1.962, 4.512]]}}, "run_times": ["melt and quench on the learned potential PET-MAD-S 1.6 (with VASP's single points, to correct its pressure), 6 runs (102 atoms): 5,631 to 7,420 s each on 4 vCPUs (AMD EPYC).", "r²SCAN+rVV10 relaxation in VASP, 6 runs (102 atoms): 604 to 1,532 s each on 16 vCPUs (AMD EPYC, Intel Xeon).", "r²SCAN response to a field in VASP, 4 runs (102 atoms): 1,190 to 1,935 s each on 16 vCPUs (AMD EPYC, Intel Xeon).", "r²SCAN+rVV10 force constants in VASP, 4 runs (102 atoms): 997 to 1,721 s each on 16 vCPUs (AMD EPYC, Intel Xeon).", "r²SCAN+rVV10 elastic constants in VASP, 6 runs (102 atoms): 1,791 to 2,562 s each on 16 vCPUs (AMD EPYC).", "HSE06 levels in VASP, 4 runs (102 atoms): 135 to 311 s each on 16 vCPUs (AMD EPYC).", "r²SCAN optical spectrum in VASP, 4 runs (102 atoms): 526 to 1,022 s each on 16 vCPUs (AMD EPYC)."]}